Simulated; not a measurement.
{"material": "amorphous Zr₄₈Al₃₂Hf₂₀ oxide", "family": "amorphous high-κ oxides", "design": {"base": "Zr", "second": "Hf", "second_percent": 20, "third": "Al", "third_percent": 32, "fourth": null, "fourth_percent": 0, "nitrogen": 0}, "nominal_atomic_percent": {"Al": 11.27, "Hf": 7.04, "O": 64.79, "Zr": 16.9}, "method": "One cell of this glass, which learned potentials quenched from the melt and DFT then relaxed. One cell's values scatter about the glass's. Springs kept the hot anions from pairing. So fast a quench leaves more disorder than a real glass has, and the composition may really crystallise or unmix. VASP then calculated the cells in r²SCAN+rVV10 at one k-point, without spin. A cell counts as relaxed if no force is over 0.15 eV/Å. A learned potential proposes how the ions follow a strain or a field, and directions in which it slides are pinned. That can leave one cell's modulus a fifth too high. The moduli are Voigt's averages, an upper bound. Neighbours are counted within 1.32 times the cation's usual distance to its three nearest anions, and their means are over the cations. The mean bond length averages each kind of bond's median. The formation energy is from the elements' crystals and molecules, whose runs had their own cutoff and k-meshes, with no correction. The electrons' responses are plain r²SCAN's. The spectrum is of independent electrons on a finer mesh, with the empty bands raised by HSE06's shift. Tauc's line is fitted where α is 30,000 to 200,000 per cm, and no gap is given where it ends well below the cells' lowest transitions. The index is at 633 nm, from ε∞ in a finite field, with that spectrum's dispersion.", "check_against_measurements": {"summary": "Against measurements on dense films and bulk glasses of oxides and oxynitrides, this method's mean error, and its root-mean-square error in a change, were: density 1% low and 5% (45 cases); Young's modulus 18% low and 21% (29 cases); index 1% high and 3% (34 cases); dielectric constant κ 3% low and 37% (76 cases); Tauc gap 13% low and 23% (31 cases, and 1 with no value). Over amorphous materials of all sorts, they were 1% high and 2% for 50 bond lengths, and 1% high and 13% for 53 coordination numbers. No formation energy or thermal conductivity was compared.", "properties": {"density": {"bar": "met", "least_change_taken_as_resolved": "12%"}, "Young's modulus": {"bar": "missed, with an error in a change of 21% (23% among films), against a bar of 11% and 64% for predicting no change", "least_change_taken_as_resolved": "26%"}, "refractive index": {"bar": "missed, with an error in a change of 4.1% among films, against a bar of 3.5% and 19% for predicting no change", "least_change_taken_as_resolved": "7%"}, "dielectric constant κ": {"bar": "missed, with an error in a change of 37% (45% among films), against a bar of 15% and 90% for predicting no change", "least_change_taken_as_resolved": "57%"}, "Tauc gap": {"bar": "missed, with an error in a change of 23%, against a bar of 9% and 39% for predicting no change", "least_change_taken_as_resolved": "26%"}, "mean bond length": {"bar": "missed, with an error in a change of 2.7% among films, against a bar of 2% and 22% for predicting no change", "least_change_taken_as_resolved": "4%"}, "mean coordination number": {"bar": "missed, with an error in a change of 13% (15% among films), against a bar of 10% and 69% for predicting no change", "least_change_taken_as_resolved": "17%"}}}, "known_limit": "In the comparison with measurements, five of nine films with much La or Zr had a calculated κ of 1.6 to 1.8 times the measured one, though two of LaLuO₃ had a third too little. So a rise in κ that comes from adding either may not be real.", "atoms_in_the_cell": {"Al": 12, "Hf": 7, "O": 66, "Zr": 17}, "density_g_per_cm3": 5.826, "youngs_modulus_gpa": 164.84, "mean_coordination": 5.972, "mean_bond_length_angstrom": 2.049, "formation_energy_ev_per_atom": -3.537, "static_dielectric_constant": 20.595, "refractive_index": 2.052, "tauc_gap_ev": 5.19, "bulk_modulus_gpa": 136.537, "shear_modulus_gpa": 63.459, "electronic_dielectric_constant": 4.087, "hse06_gap_between_levels_at_gamma_ev": 4.974, "failures": [], "structure_from_the_learned_potential": {"cubic_cell_side_angstrom": 10.6, "positions_angstrom": {"Al": [[5.343, 0.708, 4.36], [6.802, 4.355, 8.882], [0.485, 2.738, 10.047], [8.626, 3.81, 0.538], [3.133, 9.871, 1.42], [0.945, 3.927, 5.202], [9.139, 0.458, 4.219], [7.058, 6.707, 0.3], [2.375, 8.283, 9.053], [10.313, 3.141, 2.632], [9.52, 6.484, 7.03], [10.033, 1.918, 7.185]], "Hf": [[10.091, 6.336, 10.102], [10.018, 9.313, 7.494], [5.048, 5.098, 5.553], [4.812, 7.218, 2.934], [1.73, 7.435, 1.683], [4.318, 8.461, 6.499], [2.119, 0.712, 8.72]], "O": [[8.094, 5.394, 7.747], [3.443, 8.63, 2.614], [6.191, 6.614, 4.374], [9.248, 2.255, 3.831], [7.994, 7.596, 6.396], [1.309, 7.403, 10.237], [3.319, 6.211, 1.762], [5.638, 9.599, 5.18], [6.863, 4.085, 4.695], [6.29, 8.687, 2.633], [8.423, 10.341, 8.129], [1.211, 2.18, 2.319], [3.525, 9.051, 10.471], [5.256, 3.492, 9.649], [2.989, 1.345, 7.026], [9.618, 2.291, 1.026], [8.209, 5.425, 10.532], [1.073, 9.504, 8.667], [1.258, 1.162, 10.517], [6.489, 0.306, 0.328], [6.076, 5.916, 9.467], [3.869, 3.506, 1.322], [0.017, 7.799, 6.346], [5.442, 1.512, 6.015], [3.096, 5.617, 9.589], [6.297, 1.046, 8.435], [6.455, 8.334, 10.043], [2.657, 7.252, 7.544], [1.67, 5.313, 5.956], [6.029, 9.182, 7.624], [5.837, 6.217, 1.45], [2.572, 9.192, 5.622], [8.908, 10.388, 2.594], [9.344, 5.555, 5.393], [8.336, 1.964, 6.671], [10.432, 4.307, 10.483], [3.568, 0.73, 4.114], [10.026, 1.846, 8.901], [0.514, 4.401, 3.591], [3.586, 9.533, 8.124], [1.373, 9.503, 1.513], [5.387, 6.763, 6.961], [8.861, 4.339, 2.376], [6.281, 3.864, 7.193], [9.18, 7.657, 8.591], [5.399, 1.975, 2.993], [3.709, 0.876, 1.515], [1.002, 7.17, 3.619], [1.954, 2.561, 4.848], [6.952, 3.039, 1.242], [8.722, 9.94, 5.586], [9.23, 10.4, 0.151], [10.354, 3.401, 6.384], [0.354, 0.211, 4.012], [8.526, 7.687, 0.696], [8.792, 7.735, 3.405], [4.021, 1.164, 9.49], [3.815, 6.934, 4.927], [0.18, 5.721, 8.195], [4.086, 4.18, 4.117], [0.049, 6.337, 1.495], [7.924, 3.136, 9.522], [3.806, 4.192, 7.011], [1.782, 3.034, 8.785], [7.207, 0.894, 4.307], [0.427, 0.525, 6.839]], "Zr": [[1.909, 0.527, 5.25], [7.765, 9.374, 1.304], [2.099, 4.966, 8.015], [7.369, 8.244, 4.578], [0.125, 0.466, 1.604], [7.052, 0.313, 6.566], [3.203, 2.586, 3.137], [6.949, 7.351, 8.114], [4.648, 2.416, 7.693], [8.19, 1.118, 9.616], [5.217, 9.919, 9.405], [9.797, 6.031, 3.318], [8.213, 4.004, 6.211], [1.776, 7.267, 5.449], [7.301, 2.798, 3.218], [4.421, 5.151, 0.269], [5.144, 2.043, 0.67]]}}, "structure_relaxed_by_dft": {"cubic_cell_side_angstrom": 10.601, "positions_angstrom": {"Al": [[5.343, 0.711, 4.363], [6.807, 4.363, 8.878], [0.482, 2.724, 10.064], [8.625, 3.81, 0.53], [3.124, 9.882, 1.427], [0.955, 3.935, 5.197], [9.136, 0.46, 4.222], [7.058, 6.71, 0.309], [2.367, 8.276, 9.044], [10.32, 3.142, 2.629], [9.521, 6.488, 7.026], [10.048, 1.924, 7.192]], "Hf": [[10.084, 6.334, 10.1], [10.004, 9.319, 7.477], [5.063, 5.092, 5.553], [4.807, 7.205, 2.942], [1.728, 7.431, 1.678], [4.319, 8.455, 6.498], [2.135, 0.693, 8.745]], "O": [[8.094, 5.393, 7.74], [3.455, 8.629, 2.598], [6.204, 6.603, 4.375], [9.251, 2.261, 3.835], [8.013, 7.608, 6.404], [1.303, 7.407, 10.235], [3.321, 6.214, 1.756], [5.643, 9.6, 5.176], [6.861, 4.074, 4.706], [6.298, 8.674, 2.644], [8.406, 10.319, 8.142], [1.216, 2.179, 2.319], [3.5, 9.081, 10.464], [5.261, 3.498, 9.648], [2.971, 1.341, 7.039], [9.642, 2.302, 1.016], [8.202, 5.424, 10.526], [1.07, 9.498, 8.651], [1.254, 1.142, 10.524], [6.477, 0.306, 0.329], [6.079, 5.925, 9.469], [3.883, 3.512, 1.32], [0.025, 7.797, 6.35], [5.428, 1.508, 6.024], [3.098, 5.636, 9.579], [6.295, 1.052, 8.442], [6.449, 8.339, 10.068], [2.675, 7.257, 7.535], [1.678, 5.318, 5.954], [6.023, 9.184, 7.622], [5.843, 6.206, 1.46], [2.581, 9.196, 5.614], [8.883, 10.401, 2.6], [9.347, 5.556, 5.399], [8.343, 1.965, 6.706], [10.429, 4.307, 10.466], [3.571, 0.738, 4.12], [10.031, 1.836, 8.906], [0.516, 4.406, 3.587], [3.59, 9.533, 8.123], [1.369, 9.498, 1.532], [5.403, 6.758, 6.955], [8.861, 4.335, 2.371], [6.275, 3.869, 7.193], [9.175, 7.651, 8.596], [5.409, 1.972, 2.994], [3.699, 0.884, 1.521], [1.004, 7.157, 3.614], [1.959, 2.565, 4.851], [6.968, 3.026, 1.233], [8.727, 9.948, 5.594], [9.218, 10.411, 0.156], [10.372, 3.402, 6.386], [0.346, 0.215, 4.004], [8.527, 7.683, 0.709], [8.816, 7.753, 3.43], [4.027, 1.167, 9.5], [3.827, 6.936, 4.925], [0.18, 5.729, 8.184], [4.091, 4.198, 4.104], [0.047, 6.329, 1.488], [7.93, 3.142, 9.514], [3.8, 4.186, 7.009], [1.784, 3.024, 8.799], [7.212, 0.908, 4.331], [0.403, 0.514, 6.824]], "Zr": [[1.907, 0.532, 5.258], [7.752, 9.38, 1.292], [2.096, 4.954, 8.014], [7.366, 8.244, 4.578], [0.116, 0.456, 1.616], [7.048, 0.316, 6.569], [3.204, 2.589, 3.129], [6.953, 7.359, 8.115], [4.642, 2.417, 7.701], [8.184, 1.126, 9.602], [5.216, 9.919, 9.404], [9.792, 6.036, 3.302], [8.223, 4.0, 6.213], [1.777, 7.274, 5.443], [7.304, 2.8, 3.216], [4.423, 5.161, 0.265], [5.146, 2.041, 0.665]]}}, "run_times": ["melt and quench on the learned potential PET-MAD-S 1.6 (with VASP's single points, to correct its pressure), 6 runs (97 to 102 atoms): 3,259 to 6,197 s each on 4 vCPUs (AMD EPYC, Intel Xeon).", "r²SCAN+rVV10 relaxation in VASP, 6 runs (97 to 102 atoms): 279 to 455 s each on 16 vCPUs (AMD EPYC).", "r²SCAN response to a field in VASP, 4 runs (97 to 102 atoms): 708 to 1,761 s each on 16 vCPUs (AMD EPYC, Intel Xeon).", "r²SCAN+rVV10 force constants in VASP, 4 runs (97 to 102 atoms): 437 to 647 s each on 16 vCPUs (AMD EPYC, Intel Xeon).", "r²SCAN+rVV10 elastic constants in VASP, 6 runs (97 to 102 atoms): 722 to 1,488 s each on 16 vCPUs (AMD EPYC, Intel Xeon).", "HSE06 levels in VASP, 4 runs (97 to 102 atoms): 167 to 278 s each on 16 vCPUs (AMD EPYC, Intel Xeon).", "r²SCAN optical spectrum in VASP, 4 runs (97 to 102 atoms): 514 to 1,054 s each on 16 vCPUs (AMD EPYC, Intel Xeon)."]}